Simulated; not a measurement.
{"formula": "Sc3SBr7", "space_group": "P3m1", "property": "electric field gradients and quadrupole couplings", "method": {"name": "r²SCAN+rVV10", "program": "dft", "known_error": "In our tests on 74 crystals, 83 quadrupole couplings of various elements lay typically 10% from the measured ones, and within 25% four times in five, though small ones can be far off."}, "notes": ["The gradients are for atoms at rest. Vzz is the tensor's principal value of largest size. A coupling is the size of eQVzz/h, for the isotope's tabulated quadrupole moment Q (Stone, IAEA, INDC(NDS)-0833, 2021). A site's number counts its element's sites in the structure's order.", "The remaining notes are on the crystal's structure and ground state.", "The gap of a halide in r²SCAN+rVV10 is typically 25 to 35% too narrow, by our tests."], "structure": {"cell": {"a": 7.602, "c": 6.181}, "sites": [["Sc", "3d", 0.1591, 0.8409, 0], ["S", "1a", 0, 0, 0.2143], ["Br", "1b", "1/3", "2/3", 0.7441], ["Br", "3d", 0.4973, 0.5027, 0.2332], ["Br", "3d", 0.8356, 0.1644, 0.7447]], "relaxed_in": "r²SCAN+rVV10", "starting_structure": "a calculated one, made by putting other elements into a structure from the Materials Project or the Crystallography Open Database and relaxing it with the learned potential PET-OMat"}, "values": {"sites": {"Sc": {"Vzz_1e21_V_per_m2": -0.57, "asymmetry": 0.32, "isotope": "45Sc", "quadrupole_coupling_size_MHz": 3.04, "highest_NQR_line_MHz": 0.645}, "S": {"Vzz_1e21_V_per_m2": -0.23, "asymmetry": 0.0, "isotope": "33S", "quadrupole_coupling_size_MHz": 0.391, "highest_NQR_line_MHz": 0.196}, "Br1": {"Vzz_1e21_V_per_m2": -3.13, "asymmetry": 0.0, "Vzz_axis": "along c", "isotope": "79Br", "quadrupole_coupling_size_MHz": 23.4, "highest_NQR_line_MHz": 11.7}, "Br2": {"Vzz_1e21_V_per_m2": -15.4, "asymmetry": 0.26, "Vzz_axis": "at 89° to its shortest bond (to Sc)", "isotope": "79Br", "quadrupole_coupling_size_MHz": 115, "highest_NQR_line_MHz": 58.2}, "Br3": {"Vzz_1e21_V_per_m2": -15.6, "asymmetry": 0.12, "Vzz_axis": "at 89° to its shortest bond (to Sc)", "isotope": "79Br", "quadrupole_coupling_size_MHz": 116, "highest_NQR_line_MHz": 58.2}}}, "ground_state": {"method": "r²SCAN+rVV10", "program": "dft", "energy_above_hull_meV_per_atom": 23, "magnetic_order": "none"}, "notes_on_the_results": {"notes": ["By Löwdin's projections, Br1's p orbital along the axis of Vzz holds 1.81 electrons, and the two across it 1.79 each on average; Br2's p orbital along the axis of Vzz holds 1.88 electrons, and the two across it 1.76 each on average; Br3's p orbital along the axis of Vzz holds 1.88 electrons, and the two across it 1.76 each on average. These counts move charge from anions to cations, so they compare only between sites with like neighbours, and to about 0.03 electron. In our tests an imbalance of under 0.2 electron followed the gradient poorly."]}, "run_times": {"this_property": ["r²SCAN+rVV10 single point with electric field gradients (11 atoms, 150 k-points): 40 s on 4 vCPUs (Intel Xeon).", "r²SCAN+rVV10 single point (11 atoms, 150 k-points): 43 s on 4 vCPUs (Intel Xeon).", "Together these used 5.5 vCPU-minutes."]}}